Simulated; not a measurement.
{"series": "Ions by the loss of Cp from MCpBr, in the gas", "what_changes": "the central atom, M", "about": "These values are gathered from the members' own records, and the series may have further members that aren't given here. A pair of members is compared in the methods that have both. The methods disagree on it if two put it in opposite orders, each by more than any stated margin, and it's otherwise too close to tell if one is within that margin. Signs are counted likewise. A percentage is null where the mean size is within the margin. Agreement between methods doesn't show that they're right.", "quantities": [{"quantity": "the threshold at 0 K of dissociative attachment, with the electron on what is lost, in eV", "methods_and_checks": ["A threshold is the least energy that an electron has to bring for the parts at rest, with no barrier or resonance calculated, and a negative one means that the step gives out energy. Single points in PySCF, in a triple-zeta basis with diffuse functions (quadruple zeta for CCSD(T)), on ωB97X-D3(BJ) structures, with a shared spin–orbit shift and, unless the value is vertical, zero-point energy. A member may never have been made. Each ion has the lowest form that any start reached. Other isomers weren't searched for, and may lie lower. Thresholds of attachment aren't checked against measurements."], "members": [{"member": "e⁻ + MgCpBr → MgBr + Cp⁻", "ωB97M-V": 1.84, "PBE0-D3(BJ)": 1.73, "r²SCAN-D4": 1.74, "B2GP-PLYP-D3(BJ)": 1.74, "CCSD(T)": 1.85}, {"member": "e⁻ + TiCpBr → TiBr + Cp⁻", "ωB97M-V": 2.84, "PBE0-D3(BJ)": 2.82, "r²SCAN-D4": 2.77, "B2GP-PLYP-D3(BJ)": 2.9, "CCSD(T)": 3.1}, {"member": "e⁻ + ZrCpBr → ZrBr + Cp⁻", "note": "The doublet of ZrBr lies too close to its quartet to be sure of its spin.", "ωB97M-V": 3.23, "PBE0-D3(BJ)": 3.19, "r²SCAN-D4": 3.07, "B2GP-PLYP-D3(BJ)": 3.38, "CCSD(T)": 3.43}, {"member": "e⁻ + HfCpBr → HfBr + Cp⁻", "note": "The methods disagree on the spin of HfCpBr: the triplet is lower in r²SCAN-D4, by up to 0.04 eV. The relaxed HfCpBr is taken as the singlet in every method. In ωB97M-V, HfCpBr is a mixture of spins (⟨S²⟩ is 0.48, against 0.00 for a pure singlet), and no energy is corrected for that. Its own record has more doubts.", "ωB97M-V": 2.9, "PBE0-D3(BJ)": 3.02, "r²SCAN-D4": 3.08, "B2GP-PLYP-D3(BJ)": 2.96, "CCSD(T)": 2.83}, {"member": "e⁻ + MoCpBr → MoBr + Cp⁻", "ωB97M-V": 2.0, "PBE0-D3(BJ)": 1.95, "r²SCAN-D4": 1.86, "B2GP-PLYP-D3(BJ)": 2.24, "CCSD(T)": 2.18}], "agreement": {"margin": 0.05, "all methods": {"on_each_member's_sign": {"agree": 5, "disagree": 0}, "on_each_pair's_order": {"agree": 8, "disagree": 1, "too_close_to_tell": 1}}, "PBE0-D3(BJ) against ωB97M-V": {"on_each_member's_sign": {"agree": 5, "disagree": 0}, "on_each_pair's_order": {"agree": 10, "disagree": 0}, "mean_difference": -0.02, "mean_absolute_difference_as_percent_of_the_mean_size": 2.7, "mean_absolute_difference_in_changes_between_members_as_percent_of_their_mean_size": 13.3}, "r²SCAN-D4 against ωB97M-V": {"on_each_member's_sign": {"agree": 5, "disagree": 0}, "on_each_pair's_order": {"agree": 9, "disagree": 0, "too_close_to_tell": 1}, "mean_difference": -0.058, "mean_absolute_difference_as_percent_of_the_mean_size": 5.1, "mean_absolute_difference_in_changes_between_members_as_percent_of_their_mean_size": 20.4}, "B2GP-PLYP-D3(BJ) against ωB97M-V": {"on_each_member's_sign": {"agree": 5, "disagree": 0}, "on_each_pair's_order": {"agree": 10, "disagree": 0}, "mean_difference": 0.082, "mean_absolute_difference_as_percent_of_the_mean_size": 4.8, "mean_absolute_difference_in_changes_between_members_as_percent_of_their_mean_size": 20.9}, "CCSD(T) against ωB97M-V": {"on_each_member's_sign": {"agree": 5, "disagree": 0}, "on_each_pair's_order": {"agree": 9, "disagree": 1}, "mean_difference": 0.116, "mean_absolute_difference_as_percent_of_the_mean_size": 5.6, "mean_absolute_difference_in_changes_between_members_as_percent_of_their_mean_size": 23.1}}}, {"quantity": "the threshold at 0 K of dissociative ionisation, in eV", "methods_and_checks": ["A threshold is the least energy that an electron has to bring for the parts at rest, with no barrier or resonance calculated, and a negative one means that the step gives out energy. Single points in PySCF, in a triple-zeta basis with diffuse functions (quadruple zeta for CCSD(T)), on ωB97X-D3(BJ) structures, with a shared spin–orbit shift and, unless the value is vertical, zero-point energy. A member may never have been made. Each ion has the lowest form that any start reached. Other isomers weren't searched for, and may lie lower. The check that follows covers only the members that are marked as within it. On 16 measured thresholds of dissociative ionisation (of halomethanes, three hydrides and three carbonyls), ωB97M-V is off by a mean of 0.25 eV (2.1%), which passes the limit of 3% that was set beforehand, as do its trends."], "members": [{"member": "e⁻ + MgCpBr → MgBr⁺ + Cp + 2 e⁻", "ωB97M-V": 11.16, "PBE0-D3(BJ)": 11.17, "r²SCAN-D4": 11.12, "B2GP-PLYP-D3(BJ)": 11.22, "CCSD(T)": 11.27}, {"member": "e⁻ + TiCpBr → TiBr⁺ + Cp + 2 e⁻", "note": "ωB97M-V is 0.37 eV from CCSD(T) for this value, so the main value is unsure. In r²SCAN-D4, TiBr⁺ slid away from the electronic state that it started in.", "ωB97M-V": 11.52, "PBE0-D3(BJ)": 11.58, "r²SCAN-D4": 11.49, "B2GP-PLYP-D3(BJ)": 11.67, "CCSD(T)": 11.9}, {"member": "e⁻ + ZrCpBr → ZrBr⁺ + Cp + 2 e⁻", "ωB97M-V": 11.5, "PBE0-D3(BJ)": 11.5, "r²SCAN-D4": 11.38, "B2GP-PLYP-D3(BJ)": 11.63, "CCSD(T)": 11.69}, {"member": "e⁻ + HfCpBr → HfBr⁺ + Cp + 2 e⁻", "note": "The methods disagree on the spin of HfCpBr: the triplet is lower in r²SCAN-D4, by up to 0.04 eV. The relaxed HfCpBr is taken as the singlet in every method. In ωB97M-V, HfCpBr is a mixture of spins (⟨S²⟩ is 0.48, against 0.00 for a pure singlet), and no energy is corrected for that. Its own record has more doubts.", "ωB97M-V": 11.61, "PBE0-D3(BJ)": 11.59, "r²SCAN-D4": 11.52, "B2GP-PLYP-D3(BJ)": 11.68, "CCSD(T)": 11.65}, {"member": "e⁻ + MoCpBr → MoBr⁺ + Cp + 2 e⁻", "note": "ωB97M-V is 0.36 eV from CCSD(T) for this value, so the main value is unsure.", "ωB97M-V": 11.73, "PBE0-D3(BJ)": 11.77, "r²SCAN-D4": 11.79, "B2GP-PLYP-D3(BJ)": 12.06, "CCSD(T)": 12.09}], "agreement": {"margin": 0.05, "all methods": {"on_each_member's_sign": {"agree": 5, "disagree": 0}, "on_each_pair's_order": {"agree": 7, "disagree": 1, "too_close_to_tell": 2}}, "PBE0-D3(BJ) against ωB97M-V": {"on_each_member's_sign": {"agree": 5, "disagree": 0}, "on_each_pair's_order": {"agree": 8, "disagree": 0, "too_close_to_tell": 2}, "mean_difference": 0.018, "mean_absolute_difference_as_percent_of_the_mean_size": 0.2, "mean_absolute_difference_in_changes_between_members_as_percent_of_their_mean_size": 16.0}, "r²SCAN-D4 against ωB97M-V": {"on_each_member's_sign": {"agree": 5, "disagree": 0}, "on_each_pair's_order": {"agree": 8, "disagree": 0, "too_close_to_tell": 2}, "mean_difference": -0.044, "mean_absolute_difference_as_percent_of_the_mean_size": 0.6, "mean_absolute_difference_in_changes_between_members_as_percent_of_their_mean_size": 33.6}, "B2GP-PLYP-D3(BJ) against ωB97M-V": {"on_each_member's_sign": {"agree": 5, "disagree": 0}, "on_each_pair's_order": {"agree": 7, "disagree": 0, "too_close_to_tell": 3}, "mean_difference": 0.148, "mean_absolute_difference_as_percent_of_the_mean_size": 1.3, "mean_absolute_difference_in_changes_between_members_as_percent_of_their_mean_size": 49.6}, "CCSD(T) against ωB97M-V": {"on_each_member's_sign": {"agree": 5, "disagree": 0}, "on_each_pair's_order": {"agree": 7, "disagree": 1, "too_close_to_tell": 2}, "mean_difference": 0.216, "mean_absolute_difference_as_percent_of_the_mean_size": 1.9, "mean_absolute_difference_in_changes_between_members_as_percent_of_their_mean_size": 74.4}}}, {"quantity": "the threshold at 0 K of dissociative attachment, with the electron on what remains, in eV", "methods_and_checks": ["A threshold is the least energy that an electron has to bring for the parts at rest, with no barrier or resonance calculated, and a negative one means that the step gives out energy. Single points in PySCF, in a triple-zeta basis with diffuse functions (quadruple zeta for CCSD(T)), on ωB97X-D3(BJ) structures, with a shared spin–orbit shift and, unless the value is vertical, zero-point energy. A member may never have been made. Each ion has the lowest form that any start reached. Other isomers weren't searched for, and may lie lower. Thresholds of attachment aren't checked against measurements."], "members": [{"member": "e⁻ + MgCpBr → MgBr⁻ + Cp", "ωB97M-V": 1.92, "PBE0-D3(BJ)": 1.88, "r²SCAN-D4": 1.97, "B2GP-PLYP-D3(BJ)": 2.03, "CCSD(T)": 1.99}, {"member": "e⁻ + TiCpBr → TiBr⁻ + Cp", "ωB97M-V": 3.4, "PBE0-D3(BJ)": 3.52, "r²SCAN-D4": 3.52, "B2GP-PLYP-D3(BJ)": 3.54, "CCSD(T)": 3.56}, {"member": "e⁻ + ZrCpBr → ZrBr⁻ + Cp", "note": "In the reference determinant of B2GP-PLYP-D3(BJ), ZrBr⁻ is a mixture of spins (⟨S²⟩ is 2.22, against 2.00 for a pure triplet), which makes B2GP-PLYP-D3(BJ) less sure.", "ωB97M-V": 3.82, "PBE0-D3(BJ)": 3.94, "r²SCAN-D4": 3.82, "B2GP-PLYP-D3(BJ)": 4.09, "CCSD(T)": 3.89}, {"member": "e⁻ + HfCpBr → HfBr⁻ + Cp", "note": "The methods disagree on the spin of HfCpBr: the triplet is lower in r²SCAN-D4, by up to 0.04 eV. The relaxed HfCpBr is taken as the singlet in every method. In ωB97M-V, HfCpBr is a mixture of spins (⟨S²⟩ is 0.48, against 0.00 for a pure singlet), and no energy is corrected for that.", "ωB97M-V": 4.13, "PBE0-D3(BJ)": 4.04, "r²SCAN-D4": 3.98, "B2GP-PLYP-D3(BJ)": 4.22, "CCSD(T)": 4.05}, {"member": "e⁻ + MoCpBr → MoBr⁻ + Cp", "ωB97M-V": 2.54, "PBE0-D3(BJ)": 2.42, "r²SCAN-D4": 2.25, "B2GP-PLYP-D3(BJ)": 2.88, "CCSD(T)": 2.63}], "agreement": {"margin": 0.05, "all methods": {"on_each_member's_sign": {"agree": 5, "disagree": 0}, "on_each_pair's_order": {"agree": 10, "disagree": 0}}, "PBE0-D3(BJ) against ωB97M-V": {"on_each_member's_sign": {"agree": 5, "disagree": 0}, "on_each_pair's_order": {"agree": 10, "disagree": 0}, "mean_difference": -0.002, "mean_absolute_difference_as_percent_of_the_mean_size": 3.1, "mean_absolute_difference_in_changes_between_members_as_percent_of_their_mean_size": 12.1}, "r²SCAN-D4 against ωB97M-V": {"on_each_member's_sign": {"agree": 5, "disagree": 0}, "on_each_pair's_order": {"agree": 10, "disagree": 0}, "mean_difference": -0.054, "mean_absolute_difference_as_percent_of_the_mean_size": 3.9, "mean_absolute_difference_in_changes_between_members_as_percent_of_their_mean_size": 17.9}, "B2GP-PLYP-D3(BJ) against ωB97M-V": {"on_each_member's_sign": {"agree": 5, "disagree": 0}, "on_each_pair's_order": {"agree": 10, "disagree": 0}, "mean_difference": 0.19, "mean_absolute_difference_as_percent_of_the_mean_size": 6.0, "mean_absolute_difference_in_changes_between_members_as_percent_of_their_mean_size": 11.6}, "CCSD(T) against ωB97M-V": {"on_each_member's_sign": {"agree": 5, "disagree": 0}, "on_each_pair's_order": {"agree": 10, "disagree": 0}, "mean_difference": 0.062, "mean_absolute_difference_as_percent_of_the_mean_size": 3.0, "mean_absolute_difference_in_changes_between_members_as_percent_of_their_mean_size": 8.8}}}]}